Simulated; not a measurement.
{"series": "dissociative adsorption, as the reaction changes (crystal: Si; face: (001)-2×1; cover of the other sites: none; at the two atoms of one dimer (bare Si and bare Ge))", "what_changes": "the reaction", "about": "These values are gathered from the members' own records, and the series may have further members that aren't given here. A pair of members is compared in the methods that have both. The methods disagree on it if two put it in opposite orders, each by more than any stated margin, and it's otherwise too close to tell if one is within that margin. Signs are counted likewise. A percentage is null where the mean size is within the margin. Agreement between methods doesn't show that they're right.", "quantities": [{"quantity": "the barrier from the lowest earlier minimum on the surface to the saddle, in eV", "methods_and_checks": ["Plane-wave PAW DFT on slabs in the DFT code, with no zero-point terms. A learned potential proposed the structures, r²SCAN+rVV10 converged them, and any other method is a single point on those. This sort of step missed our check against measurements. Against 3 measured activation energies of hydrides' and HCl's sticking on Si(001) and Ge(001), with zero-point terms added and the lowest of our mechanisms for each, r²SCAN+rVV10 was off by 0.33 eV on average (98% of their mean size), and too low in each. On the same structures the error was 0.26 eV (77%) in HSE06-D3(BJ), 0.21 eV (62%) in rev-vdW-DF2, 0.19 eV (57%) in RPBE. An apparent activation energy of sticking is only a rough measure of the saddle's energy from the gas. RPBE has no dispersion term, so can put a state that dispersion binds, as it does a large adsorbed molecule, far too high. The methods' agreement is therefore also counted without it."], "members": [{"member": "AsH₂C(CH₃)₃(g) → AsHC(CH₃)₃* + H*", "note": "Its own record lists a doubt. Its reaction energy is for the product in which AsHC(CH₃)₃ goes to the Ge atom and H to the Si atom, and its other values are for a path on which AsHC(CH₃)₃ goes to the Si atom and H to the Ge atom.", "r²SCAN+rVV10": 0.7, "HSE06-D3(BJ)": 0.84, "rev-vdW-DF2": 0.7, "RPBE": 0.68}, {"member": "AsH₃(g) → AsH₂* + H*", "note": "Its own record lists a doubt. Its reaction energy is for the product in which AsH₂ goes to the Ge atom and H to the Si atom, and its other values are for a path on which AsH₂ goes to the Si atom and H to the Ge atom.", "r²SCAN+rVV10": 0.72, "HSE06-D3(BJ)": 0.82, "rev-vdW-DF2": 0.72, "RPBE": 0.7}, {"member": "BH₃(g) → BH₂* + H*", "note": "Its own record lists a doubt. In its lowest product a fragment is also bonded to a further atom of the surface, and other members may have missed such a form.", "r²SCAN+rVV10": 0.11, "HSE06-D3(BJ)": 0.11, "rev-vdW-DF2": 0.11, "RPBE": 0.12}, {"member": "GeH₄(g) → GeH₃* + H*", "r²SCAN+rVV10": 0.45, "HSE06-D3(BJ)": 0.53, "rev-vdW-DF2": 0.49, "RPBE": 0.33}, {"member": "Ge₂H₆(g) → Ge₂H₅* + H*", "note": "Its own record lists a doubt.", "r²SCAN+rVV10": 0.41, "HSE06-D3(BJ)": 0.47, "rev-vdW-DF2": 0.44, "RPBE": 0.33}, {"member": "H₂O(g) → OH* + H*", "r²SCAN+rVV10": 0.53, "HSE06-D3(BJ)": 0.67, "rev-vdW-DF2": 0.55, "RPBE": 0.61}, {"member": "NH₃(g) → NH₂* + H*", "r²SCAN+rVV10": 1.21, "HSE06-D3(BJ)": 1.35, "rev-vdW-DF2": 1.21, "RPBE": 1.26}, {"member": "PH₃(g) → PH₂* + H*", "r²SCAN+rVV10": 0.87, "HSE06-D3(BJ)": 1.0, "rev-vdW-DF2": 0.89, "RPBE": 0.87}, {"member": "SbH₃(g) → SbH₂* + H*", "note": "Its own record lists a doubt. Its reaction energy is for the product in which SbH₂ goes to the Ge atom and H to the Si atom, and its other values are for a path on which SbH₂ goes to the Si atom and H to the Ge atom.", "r²SCAN+rVV10": 0.62, "HSE06-D3(BJ)": 0.7, "rev-vdW-DF2": 0.61, "RPBE": 0.6}, {"member": "SiHCl₃(g) → SiCl₃* + H*", "r²SCAN+rVV10": 0.38, "HSE06-D3(BJ)": 0.44, "rev-vdW-DF2": 0.44, "RPBE": 0.49}, {"member": "SiH₂Cl₂(g) → SiHCl₂* + H*", "note": "Its own record lists a doubt.", "r²SCAN+rVV10": 0.34, "HSE06-D3(BJ)": 0.42, "rev-vdW-DF2": 0.47, "RPBE": 0.37}, {"member": "SiH₃CH₃(g) → SiH₂CH₃* + H*", "r²SCAN+rVV10": 0.42, "HSE06-D3(BJ)": 0.5, "rev-vdW-DF2": 0.51, "RPBE": 0.36}, {"member": "SiH₃Cl(g) → SiH₂Cl* + H*", "r²SCAN+rVV10": 0.25, "HSE06-D3(BJ)": 0.31, "rev-vdW-DF2": 0.34, "RPBE": 0.36}, {"member": "SiH₄(g) → SiH₃* + H*", "r²SCAN+rVV10": 0.38, "HSE06-D3(BJ)": 0.46, "rev-vdW-DF2": 0.46, "RPBE": 0.3}, {"member": "Si₂H₆(g) → Si₂H₅* + H*", "r²SCAN+rVV10": 0.3, "HSE06-D3(BJ)": 0.4, "rev-vdW-DF2": 0.42, "RPBE": 0.34}, {"member": "Si₃H₈(g) → SiH(SiH₃)₂* + H*", "r²SCAN+rVV10": 0.25, "HSE06-D3(BJ)": 0.35, "rev-vdW-DF2": 0.39, "RPBE": 0.29}, {"member": "SnH₄(g) → SnH₃* + H*", "note": "Its own record lists a doubt.", "r²SCAN+rVV10": 0.05, "HSE06-D3(BJ)": 0.08, "rev-vdW-DF2": 0.09, "RPBE": 0.1}], "agreement": {"margin": 0.03, "all methods but RPBE": {"on_each_member's_sign": {"agree": 17, "disagree": 0}, "on_each_pair's_order": {"agree": 118, "disagree": 0, "too_close_to_tell": 18}}, "all methods": {"on_each_member's_sign": {"agree": 17, "disagree": 0}, "on_each_pair's_order": {"agree": 104, "disagree": 8, "too_close_to_tell": 24}}, "HSE06-D3(BJ) against r²SCAN+rVV10": {"on_each_member's_sign": {"agree": 17, "disagree": 0}, "on_each_pair's_order": {"agree": 125, "disagree": 0, "too_close_to_tell": 11}, "mean_difference": 0.0859, "mean_absolute_difference_as_percent_of_the_mean_size": 18.3, "mean_absolute_difference_in_changes_between_members_as_percent_of_their_mean_size": 13.7}, "rev-vdW-DF2 against r²SCAN+rVV10": {"on_each_member's_sign": {"agree": 17, "disagree": 0}, "on_each_pair's_order": {"agree": 120, "disagree": 0, "too_close_to_tell": 16}, "mean_difference": 0.05, "mean_absolute_difference_as_percent_of_the_mean_size": 10.9, "mean_absolute_difference_in_changes_between_members_as_percent_of_their_mean_size": 18.0}, "RPBE against r²SCAN+rVV10": {"on_each_member's_sign": {"agree": 17, "disagree": 0}, "on_each_pair's_order": {"agree": 107, "disagree": 7, "too_close_to_tell": 22}, "mean_difference": 0.00706, "mean_absolute_difference_as_percent_of_the_mean_size": 11.5, "mean_absolute_difference_in_changes_between_members_as_percent_of_their_mean_size": 24.4}}}, {"quantity": "the largest rise on the whole way from the reactants to the products, any desorption included, in eV", "methods_and_checks": ["Plane-wave PAW DFT on slabs in the DFT code, with no zero-point terms. A learned potential proposed the structures, r²SCAN+rVV10 converged them, and any other method is a single point on those. This sort of step missed our check against measurements. Against 3 measured activation energies of hydrides' and HCl's sticking on Si(001) and Ge(001), with zero-point terms added and the lowest of our mechanisms for each, r²SCAN+rVV10 was off by 0.33 eV on average (98% of their mean size), and too low in each. On the same structures the error was 0.26 eV (77%) in HSE06-D3(BJ), 0.21 eV (62%) in rev-vdW-DF2, 0.19 eV (57%) in RPBE. An apparent activation energy of sticking is only a rough measure of the saddle's energy from the gas. RPBE has no dispersion term, so can put a state that dispersion binds, as it does a large adsorbed molecule, far too high. The methods' agreement is therefore also counted without it."], "members": [{"member": "AsH₂C(CH₃)₃(g) → AsHC(CH₃)₃* + H*", "note": "Its own record lists a doubt. Its reaction energy is for the product in which AsHC(CH₃)₃ goes to the Ge atom and H to the Si atom, and its other values are for a path on which AsHC(CH₃)₃ goes to the Si atom and H to the Ge atom.", "r²SCAN+rVV10": 0.7, "HSE06-D3(BJ)": 0.84, "rev-vdW-DF2": 0.7, "RPBE": 0.68}, {"member": "AsH₃(g) → AsH₂* + H*", "note": "Its own record lists a doubt. Its reaction energy is for the product in which AsH₂ goes to the Ge atom and H to the Si atom, and its other values are for a path on which AsH₂ goes to the Si atom and H to the Ge atom.", "r²SCAN+rVV10": 0.72, "HSE06-D3(BJ)": 0.82, "rev-vdW-DF2": 0.72, "RPBE": 0.7}, {"member": "BH₃(g) → BH₂* + H*", "note": "Its own record lists a doubt. In its lowest product a fragment is also bonded to a further atom of the surface, and other members may have missed such a form.", "r²SCAN+rVV10": 0.11, "HSE06-D3(BJ)": 0.11, "rev-vdW-DF2": 0.11, "RPBE": 0.12}, {"member": "GeH₄(g) → GeH₃* + H*", "r²SCAN+rVV10": 0.45, "HSE06-D3(BJ)": 0.53, "rev-vdW-DF2": 0.49, "RPBE": 0.39}, {"member": "Ge₂H₆(g) → Ge₂H₅* + H*", "note": "Its own record lists a doubt.", "r²SCAN+rVV10": 0.41, "HSE06-D3(BJ)": 0.47, "rev-vdW-DF2": 0.44, "RPBE": 0.36}, {"member": "H₂O(g) → OH* + H*", "r²SCAN+rVV10": 0.53, "HSE06-D3(BJ)": 0.67, "rev-vdW-DF2": 0.55, "RPBE": 0.61}, {"member": "NH₃(g) → NH₂* + H*", "r²SCAN+rVV10": 1.21, "HSE06-D3(BJ)": 1.35, "rev-vdW-DF2": 1.21, "RPBE": 1.26}, {"member": "PH₃(g) → PH₂* + H*", "r²SCAN+rVV10": 0.87, "HSE06-D3(BJ)": 1.0, "rev-vdW-DF2": 0.89, "RPBE": 0.87}, {"member": "SbH₃(g) → SbH₂* + H*", "note": "Its own record lists a doubt. Its reaction energy is for the product in which SbH₂ goes to the Ge atom and H to the Si atom, and its other values are for a path on which SbH₂ goes to the Si atom and H to the Ge atom.", "r²SCAN+rVV10": 0.62, "HSE06-D3(BJ)": 0.7, "rev-vdW-DF2": 0.61, "RPBE": 0.6}, {"member": "SiHCl₃(g) → SiCl₃* + H*", "r²SCAN+rVV10": 0.38, "HSE06-D3(BJ)": 0.44, "rev-vdW-DF2": 0.44, "RPBE": 0.7}, {"member": "SiH₂Cl₂(g) → SiHCl₂* + H*", "note": "Its own record lists a doubt.", "r²SCAN+rVV10": 0.34, "HSE06-D3(BJ)": 0.42, "rev-vdW-DF2": 0.47, "RPBE": 0.52}, {"member": "SiH₃CH₃(g) → SiH₂CH₃* + H*", "r²SCAN+rVV10": 0.42, "HSE06-D3(BJ)": 0.5, "rev-vdW-DF2": 0.51, "RPBE": 0.4}, {"member": "SiH₃Cl(g) → SiH₂Cl* + H*", "r²SCAN+rVV10": 0.25, "HSE06-D3(BJ)": 0.31, "rev-vdW-DF2": 0.34, "RPBE": 0.36}, {"member": "SiH₄(g) → SiH₃* + H*", "r²SCAN+rVV10": 0.38, "HSE06-D3(BJ)": 0.46, "rev-vdW-DF2": 0.46, "RPBE": 0.43}, {"member": "Si₂H₆(g) → Si₂H₅* + H*", "r²SCAN+rVV10": 0.3, "HSE06-D3(BJ)": 0.4, "rev-vdW-DF2": 0.42, "RPBE": 0.45}, {"member": "Si₃H₈(g) → SiH(SiH₃)₂* + H*", "r²SCAN+rVV10": 0.25, "HSE06-D3(BJ)": 0.35, "rev-vdW-DF2": 0.39, "RPBE": 0.44}, {"member": "SnH₄(g) → SnH₃* + H*", "note": "Its own record lists a doubt.", "r²SCAN+rVV10": 0.05, "HSE06-D3(BJ)": 0.08, "rev-vdW-DF2": 0.09, "RPBE": 0.1}], "agreement": {"margin": 0.03, "all methods but RPBE": {"on_each_member's_sign": {"agree": 17, "disagree": 0}, "on_each_pair's_order": {"agree": 118, "disagree": 0, "too_close_to_tell": 18}}, "all methods": {"on_each_member's_sign": {"agree": 17, "disagree": 0}, "on_each_pair's_order": {"agree": 100, "disagree": 15, "too_close_to_tell": 21}}, "HSE06-D3(BJ) against r²SCAN+rVV10": {"on_each_member's_sign": {"agree": 17, "disagree": 0}, "on_each_pair's_order": {"agree": 125, "disagree": 0, "too_close_to_tell": 11}, "mean_difference": 0.0859, "mean_absolute_difference_as_percent_of_the_mean_size": 18.3, "mean_absolute_difference_in_changes_between_members_as_percent_of_their_mean_size": 13.7}, "rev-vdW-DF2 against r²SCAN+rVV10": {"on_each_member's_sign": {"agree": 17, "disagree": 0}, "on_each_pair's_order": {"agree": 120, "disagree": 0, "too_close_to_tell": 16}, "mean_difference": 0.05, "mean_absolute_difference_as_percent_of_the_mean_size": 10.9, "mean_absolute_difference_in_changes_between_members_as_percent_of_their_mean_size": 18.0}, "RPBE against r²SCAN+rVV10": {"on_each_member's_sign": {"agree": 17, "disagree": 0}, "on_each_pair's_order": {"agree": 103, "disagree": 15, "too_close_to_tell": 18}, "mean_difference": 0.0588, "mean_absolute_difference_as_percent_of_the_mean_size": 17.3, "mean_absolute_difference_in_changes_between_members_as_percent_of_their_mean_size": 35.6}}}, {"quantity": "the saddle's energy from the gas, in eV", "methods_and_checks": ["Plane-wave PAW DFT on slabs in the DFT code, with no zero-point terms. A learned potential proposed the structures, r²SCAN+rVV10 converged them, and any other method is a single point on those. This sort of step missed our check against measurements. Against 3 measured activation energies of hydrides' and HCl's sticking on Si(001) and Ge(001), with zero-point terms added and the lowest of our mechanisms for each, r²SCAN+rVV10 was off by 0.33 eV on average (98% of their mean size), and too low in each. On the same structures the error was 0.26 eV (77%) in HSE06-D3(BJ), 0.21 eV (62%) in rev-vdW-DF2, 0.19 eV (57%) in RPBE. An apparent activation energy of sticking is only a rough measure of the saddle's energy from the gas. RPBE has no dispersion term, so can put a state that dispersion binds, as it does a large adsorbed molecule, far too high. The methods' agreement is therefore also counted without it."], "members": [{"member": "AsH₂C(CH₃)₃(g) → AsHC(CH₃)₃* + H*", "note": "Its own record lists a doubt. Its reaction energy is for the product in which AsHC(CH₃)₃ goes to the Ge atom and H to the Si atom, and its other values are for a path on which AsHC(CH₃)₃ goes to the Si atom and H to the Ge atom.", "r²SCAN+rVV10": -0.87, "HSE06-D3(BJ)": -0.97, "rev-vdW-DF2": -0.67, "RPBE": 0.07}, {"member": "AsH₃(g) → AsH₂* + H*", "note": "Its own record lists a doubt. Its reaction energy is for the product in which AsH₂ goes to the Ge atom and H to the Si atom, and its other values are for a path on which AsH₂ goes to the Si atom and H to the Ge atom.", "r²SCAN+rVV10": -0.36, "HSE06-D3(BJ)": -0.43, "rev-vdW-DF2": -0.19, "RPBE": 0.23}, {"member": "BH₃(g) → BH₂* + H*", "note": "Its own record lists a doubt. In its lowest product a fragment is also bonded to a further atom of the surface, and other members may have missed such a form.", "r²SCAN+rVV10": -1.74, "HSE06-D3(BJ)": -1.69, "rev-vdW-DF2": -1.47, "RPBE": -1.14}, {"member": "GeH₄(g) → GeH₃* + H*", "r²SCAN+rVV10": -0.09, "HSE06-D3(BJ)": -0.12, "rev-vdW-DF2": 0.02, "RPBE": 0.39}, {"member": "Ge₂H₆(g) → Ge₂H₅* + H*", "note": "Its own record lists a doubt.", "r²SCAN+rVV10": -0.36, "HSE06-D3(BJ)": -0.5, "rev-vdW-DF2": -0.28, "RPBE": 0.36}, {"member": "H₂O(g) → OH* + H*", "r²SCAN+rVV10": -0.42, "HSE06-D3(BJ)": -0.22, "rev-vdW-DF2": -0.23, "RPBE": 0.17}, {"member": "NH₃(g) → NH₂* + H*", "r²SCAN+rVV10": -0.48, "HSE06-D3(BJ)": -0.33, "rev-vdW-DF2": -0.29, "RPBE": 0.15}, {"member": "PH₃(g) → PH₂* + H*", "r²SCAN+rVV10": -0.49, "HSE06-D3(BJ)": -0.48, "rev-vdW-DF2": -0.31, "RPBE": 0.12}, {"member": "SbH₃(g) → SbH₂* + H*", "note": "Its own record lists a doubt. Its reaction energy is for the product in which SbH₂ goes to the Ge atom and H to the Si atom, and its other values are for a path on which SbH₂ goes to the Si atom and H to the Ge atom.", "r²SCAN+rVV10": -0.41, "HSE06-D3(BJ)": -0.54, "rev-vdW-DF2": -0.24, "RPBE": 0.19}, {"member": "SiHCl₃(g) → SiCl₃* + H*", "r²SCAN+rVV10": -0.03, "HSE06-D3(BJ)": -0.14, "rev-vdW-DF2": 0.04, "RPBE": 0.7}, {"member": "SiH₂Cl₂(g) → SiHCl₂* + H*", "note": "Its own record lists a doubt.", "r²SCAN+rVV10": -0.17, "HSE06-D3(BJ)": -0.23, "rev-vdW-DF2": -0.03, "RPBE": 0.52}, {"member": "SiH₃CH₃(g) → SiH₂CH₃* + H*", "r²SCAN+rVV10": -0.24, "HSE06-D3(BJ)": -0.28, "rev-vdW-DF2": -0.08, "RPBE": 0.4}, {"member": "SiH₃Cl(g) → SiH₂Cl* + H*", "r²SCAN+rVV10": -0.25, "HSE06-D3(BJ)": -0.29, "rev-vdW-DF2": -0.09, "RPBE": 0.36}, {"member": "SiH₄(g) → SiH₃* + H*", "r²SCAN+rVV10": -0.11, "HSE06-D3(BJ)": -0.14, "rev-vdW-DF2": 0.03, "RPBE": 0.43}, {"member": "Si₂H₆(g) → Si₂H₅* + H*", "r²SCAN+rVV10": -0.38, "HSE06-D3(BJ)": -0.48, "rev-vdW-DF2": -0.23, "RPBE": 0.45}, {"member": "Si₃H₈(g) → SiH(SiH₃)₂* + H*", "r²SCAN+rVV10": -0.58, "HSE06-D3(BJ)": -0.74, "rev-vdW-DF2": -0.44, "RPBE": 0.44}, {"member": "SnH₄(g) → SnH₃* + H*", "note": "Its own record lists a doubt.", "r²SCAN+rVV10": -0.69, "HSE06-D3(BJ)": -0.75, "rev-vdW-DF2": -0.53, "RPBE": -0.13}], "agreement": {"margin": 0.03, "all methods but RPBE": {"on_each_member's_sign": {"agree": 13, "disagree": 1, "too_close_to_tell": 3}, "on_each_pair's_order": {"agree": 111, "disagree": 11, "too_close_to_tell": 14}}, "all methods": {"on_each_member's_sign": {"agree": 2, "disagree": 15}, "on_each_pair's_order": {"agree": 87, "disagree": 28, "too_close_to_tell": 21}}, "HSE06-D3(BJ) against r²SCAN+rVV10": {"on_each_member's_sign": {"agree": 16, "disagree": 0, "too_close_to_tell": 1}, "on_each_pair's_order": {"agree": 112, "disagree": 10, "too_close_to_tell": 14}, "mean_difference": -0.0388, "mean_absolute_difference_as_percent_of_the_mean_size": 19.3, "mean_absolute_difference_in_changes_between_members_as_percent_of_their_mean_size": 27.0}, "rev-vdW-DF2 against r²SCAN+rVV10": {"on_each_member's_sign": {"agree": 13, "disagree": 0, "too_close_to_tell": 4}, "on_each_pair's_order": {"agree": 121, "disagree": 2, "too_close_to_tell": 13}, "mean_difference": 0.158, "mean_absolute_difference_as_percent_of_the_mean_size": 34.9, "mean_absolute_difference_in_changes_between_members_as_percent_of_their_mean_size": 13.0}, "RPBE against r²SCAN+rVV10": {"on_each_member's_sign": {"agree": 2, "disagree": 14, "too_close_to_tell": 1}, "on_each_pair's_order": {"agree": 104, "disagree": 15, "too_close_to_tell": 17}, "mean_difference": 0.669, "mean_absolute_difference_as_percent_of_the_mean_size": 148.4, "mean_absolute_difference_in_changes_between_members_as_percent_of_their_mean_size": 38.9}}}, {"quantity": "the adsorption energy, in eV", "methods_and_checks": ["Plane-wave PAW DFT on slabs in the DFT code, with no zero-point terms. A learned potential proposed the structures, r²SCAN+rVV10 converged them, and any other method is a single point on those. This sort of step missed our check against measurements. Against 3 measured activation energies of hydrides' and HCl's sticking on Si(001) and Ge(001), with zero-point terms added and the lowest of our mechanisms for each, r²SCAN+rVV10 was off by 0.33 eV on average (98% of their mean size), and too low in each. On the same structures the error was 0.26 eV (77%) in HSE06-D3(BJ), 0.21 eV (62%) in rev-vdW-DF2, 0.19 eV (57%) in RPBE. An apparent activation energy of sticking is only a rough measure of the saddle's energy from the gas. RPBE has no dispersion term, so can put a state that dispersion binds, as it does a large adsorbed molecule, far too high. The methods' agreement is therefore also counted without it."], "members": [{"member": "AsH₂C(CH₃)₃(g) → AsHC(CH₃)₃* + H*", "note": "Its own record lists a doubt. Its reaction energy is for the product in which AsHC(CH₃)₃ goes to the Ge atom and H to the Si atom, and its other values are for a path on which AsHC(CH₃)₃ goes to the Si atom and H to the Ge atom.", "r²SCAN+rVV10": -1.57, "HSE06-D3(BJ)": -1.81, "rev-vdW-DF2": -1.37, "RPBE": -0.61}, {"member": "AsH₃(g) → AsH₂* + H*", "note": "Its own record lists a doubt. Its reaction energy is for the product in which AsH₂ goes to the Ge atom and H to the Si atom, and its other values are for a path on which AsH₂ goes to the Si atom and H to the Ge atom.", "r²SCAN+rVV10": -1.08, "HSE06-D3(BJ)": -1.26, "rev-vdW-DF2": -0.91, "RPBE": -0.47}, {"member": "BH₃(g) → BH₂* + H*", "note": "Its own record lists a doubt. In its lowest product a fragment is also bonded to a further atom of the surface, and other members may have missed such a form.", "r²SCAN+rVV10": -1.85, "HSE06-D3(BJ)": -1.8, "rev-vdW-DF2": -1.58, "RPBE": -1.26}, {"member": "GeH₄(g) → GeH₃* + H*", "r²SCAN+rVV10": -0.53, "HSE06-D3(BJ)": -0.65, "rev-vdW-DF2": -0.47, "RPBE": 0.06}, {"member": "Ge₂H₆(g) → Ge₂H₅* + H*", "note": "Its own record lists a doubt.", "r²SCAN+rVV10": -0.77, "HSE06-D3(BJ)": -0.97, "rev-vdW-DF2": -0.72, "RPBE": 0.03}, {"member": "H₂O(g) → OH* + H*", "r²SCAN+rVV10": -0.95, "HSE06-D3(BJ)": -0.88, "rev-vdW-DF2": -0.78, "RPBE": -0.43}, {"member": "NH₃(g) → NH₂* + H*", "r²SCAN+rVV10": -1.69, "HSE06-D3(BJ)": -1.67, "rev-vdW-DF2": -1.5, "RPBE": -1.11}, {"member": "PH₃(g) → PH₂* + H*", "r²SCAN+rVV10": -1.36, "HSE06-D3(BJ)": -1.48, "rev-vdW-DF2": -1.19, "RPBE": -0.75}, {"member": "SbH₃(g) → SbH₂* + H*", "note": "Its own record lists a doubt. Its reaction energy is for the product in which SbH₂ goes to the Ge atom and H to the Si atom, and its other values are for a path on which SbH₂ goes to the Si atom and H to the Ge atom.", "r²SCAN+rVV10": -1.02, "HSE06-D3(BJ)": -1.24, "rev-vdW-DF2": -0.85, "RPBE": -0.41}, {"member": "SiHCl₃(g) → SiCl₃* + H*", "r²SCAN+rVV10": -0.41, "HSE06-D3(BJ)": -0.58, "rev-vdW-DF2": -0.4, "RPBE": 0.21}, {"member": "SiH₂Cl₂(g) → SiHCl₂* + H*", "note": "Its own record lists a doubt.", "r²SCAN+rVV10": -0.51, "HSE06-D3(BJ)": -0.66, "rev-vdW-DF2": -0.5, "RPBE": 0.14}, {"member": "SiH₃CH₃(g) → SiH₂CH₃* + H*", "r²SCAN+rVV10": -0.66, "HSE06-D3(BJ)": -0.77, "rev-vdW-DF2": -0.59, "RPBE": 0.04}, {"member": "SiH₃Cl(g) → SiH₂Cl* + H*", "r²SCAN+rVV10": -0.5, "HSE06-D3(BJ)": -0.59, "rev-vdW-DF2": -0.42, "RPBE": 0.0}, {"member": "SiH₄(g) → SiH₃* + H*", "r²SCAN+rVV10": -0.49, "HSE06-D3(BJ)": -0.61, "rev-vdW-DF2": -0.43, "RPBE": 0.13}, {"member": "Si₂H₆(g) → Si₂H₅* + H*", "r²SCAN+rVV10": -0.69, "HSE06-D3(BJ)": -0.88, "rev-vdW-DF2": -0.65, "RPBE": 0.11}, {"member": "Si₃H₈(g) → SiH(SiH₃)₂* + H*", "r²SCAN+rVV10": -0.83, "HSE06-D3(BJ)": -1.09, "rev-vdW-DF2": -0.83, "RPBE": 0.14}, {"member": "SnH₄(g) → SnH₃* + H*", "note": "Its own record lists a doubt.", "r²SCAN+rVV10": -0.74, "HSE06-D3(BJ)": -0.82, "rev-vdW-DF2": -0.63, "RPBE": -0.23}], "agreement": {"margin": 0.03, "all methods but RPBE": {"on_each_member's_sign": {"agree": 17, "disagree": 0}, "on_each_pair's_order": {"agree": 119, "disagree": 4, "too_close_to_tell": 13}}, "all methods": {"on_each_member's_sign": {"agree": 8, "disagree": 7, "too_close_to_tell": 2}, "on_each_pair's_order": {"agree": 100, "disagree": 17, "too_close_to_tell": 19}}, "HSE06-D3(BJ) against r²SCAN+rVV10": {"on_each_member's_sign": {"agree": 17, "disagree": 0}, "on_each_pair's_order": {"agree": 120, "disagree": 4, "too_close_to_tell": 12}, "mean_difference": -0.124, "mean_absolute_difference_as_percent_of_the_mean_size": 15.3, "mean_absolute_difference_in_changes_between_members_as_percent_of_their_mean_size": 21.6}, "rev-vdW-DF2 against r²SCAN+rVV10": {"on_each_member's_sign": {"agree": 17, "disagree": 0}, "on_each_pair's_order": {"agree": 124, "disagree": 1, "too_close_to_tell": 11}, "mean_difference": 0.108, "mean_absolute_difference_as_percent_of_the_mean_size": 11.7, "mean_absolute_difference_in_changes_between_members_as_percent_of_their_mean_size": 18.2}, "RPBE against r²SCAN+rVV10": {"on_each_member's_sign": {"agree": 8, "disagree": 7, "too_close_to_tell": 2}, "on_each_pair's_order": {"agree": 110, "disagree": 9, "too_close_to_tell": 17}, "mean_difference": 0.661, "mean_absolute_difference_as_percent_of_the_mean_size": 71.8, "mean_absolute_difference_in_changes_between_members_as_percent_of_their_mean_size": 30.0}}}, {"quantity": "the reaction energy, in eV", "methods_and_checks": ["Plane-wave PAW DFT on slabs in the DFT code, with no zero-point terms. A learned potential proposed the structures, r²SCAN+rVV10 converged them, and any other method is a single point on those. This sort of step missed our check against measurements. Against 3 measured activation energies of hydrides' and HCl's sticking on Si(001) and Ge(001), with zero-point terms added and the lowest of our mechanisms for each, r²SCAN+rVV10 was off by 0.33 eV on average (98% of their mean size), and too low in each. On the same structures the error was 0.26 eV (77%) in HSE06-D3(BJ), 0.21 eV (62%) in rev-vdW-DF2, 0.19 eV (57%) in RPBE. An apparent activation energy of sticking is only a rough measure of the saddle's energy from the gas. RPBE has no dispersion term, so can put a state that dispersion binds, as it does a large adsorbed molecule, far too high. The methods' agreement is therefore also counted without it."], "members": [{"member": "AsH₂C(CH₃)₃(g) → AsHC(CH₃)₃* + H*", "note": "Its own record lists a doubt. Its reaction energy is for the product in which AsHC(CH₃)₃ goes to the Ge atom and H to the Si atom, and its other values are for a path on which AsHC(CH₃)₃ goes to the Si atom and H to the Ge atom.", "r²SCAN+rVV10": -2.43, "HSE06-D3(BJ)": -2.55, "rev-vdW-DF2": -2.14, "RPBE": -1.2}, {"member": "AsH₃(g) → AsH₂* + H*", "note": "Its own record lists a doubt. Its reaction energy is for the product in which AsH₂ goes to the Ge atom and H to the Si atom, and its other values are for a path on which AsH₂ goes to the Si atom and H to the Ge atom.", "r²SCAN+rVV10": -2.15, "HSE06-D3(BJ)": -2.21, "rev-vdW-DF2": -1.87, "RPBE": -1.49}, {"member": "BH₃(g) → BH₂* + H*", "note": "Its own record lists a doubt. In its lowest product a fragment is also bonded to a further atom of the surface, and other members may have missed such a form.", "r²SCAN+rVV10": -2.19, "HSE06-D3(BJ)": -2.1, "rev-vdW-DF2": -1.93, "RPBE": -1.52}, {"member": "GeH₄(g) → GeH₃* + H*", "r²SCAN+rVV10": -2.1, "HSE06-D3(BJ)": -2.15, "rev-vdW-DF2": -1.81, "RPBE": -1.43}, {"member": "Ge₂H₆(g) → Ge₂H₅* + H*", "note": "Its own record lists a doubt.", "r²SCAN+rVV10": -2.47, "HSE06-D3(BJ)": -2.62, "rev-vdW-DF2": -2.19, "RPBE": -1.45}, {"member": "H₂O(g) → OH* + H*", "r²SCAN+rVV10": -2.29, "HSE06-D3(BJ)": -2.11, "rev-vdW-DF2": -1.93, "RPBE": -1.58}, {"member": "NH₃(g) → NH₂* + H*", "r²SCAN+rVV10": -1.96, "HSE06-D3(BJ)": -1.85, "rev-vdW-DF2": -1.63, "RPBE": -1.23}, {"member": "PH₃(g) → PH₂* + H*", "r²SCAN+rVV10": -1.95, "HSE06-D3(BJ)": -2.0, "rev-vdW-DF2": -1.65, "RPBE": -1.24}, {"member": "SbH₃(g) → SbH₂* + H*", "note": "Its own record lists a doubt. Its reaction energy is for the product in which SbH₂ goes to the Ge atom and H to the Si atom, and its other values are for a path on which SbH₂ goes to the Si atom and H to the Ge atom.", "r²SCAN+rVV10": -2.38, "HSE06-D3(BJ)": -2.48, "rev-vdW-DF2": -2.09, "RPBE": -1.64}, {"member": "SiHCl₃(g) → SiCl₃* + H*", "r²SCAN+rVV10": -2.17, "HSE06-D3(BJ)": -2.33, "rev-vdW-DF2": -1.91, "RPBE": -1.15}, {"member": "SiH₂Cl₂(g) → SiHCl₂* + H*", "note": "Its own record lists a doubt. In RPBE another of its products lies lower.", "r²SCAN+rVV10": -2.16, "HSE06-D3(BJ)": -2.29, "rev-vdW-DF2": -1.89, "RPBE": -1.2}, {"member": "SiH₃CH₃(g) → SiH₂CH₃* + H*", "r²SCAN+rVV10": -2.05, "HSE06-D3(BJ)": -2.12, "rev-vdW-DF2": -1.76, "RPBE": -1.28}, {"member": "SiH₃Cl(g) → SiH₂Cl* + H*", "r²SCAN+rVV10": -2.04, "HSE06-D3(BJ)": -2.13, "rev-vdW-DF2": -1.76, "RPBE": -1.25}, {"member": "SiH₄(g) → SiH₃* + H*", "r²SCAN+rVV10": -1.96, "HSE06-D3(BJ)": -2.01, "rev-vdW-DF2": -1.67, "RPBE": -1.31}, {"member": "Si₂H₆(g) → Si₂H₅* + H*", "r²SCAN+rVV10": -2.23, "HSE06-D3(BJ)": -2.38, "rev-vdW-DF2": -1.93, "RPBE": -1.21}, {"member": "Si₃H₈(g) → SiH(SiH₃)₂* + H*", "r²SCAN+rVV10": -2.5, "HSE06-D3(BJ)": -2.78, "rev-vdW-DF2": -2.22, "RPBE": -1.17}, {"member": "SnH₄(g) → SnH₃* + H*", "note": "Its own record lists a doubt.", "r²SCAN+rVV10": -2.31, "HSE06-D3(BJ)": -2.4, "rev-vdW-DF2": -2.02, "RPBE": -1.6}], "agreement": {"margin": 0.03, "all methods but RPBE": {"on_each_member's_sign": {"agree": 17, "disagree": 0}, "on_each_pair's_order": {"agree": 108, "disagree": 8, "too_close_to_tell": 20}}, "all methods": {"on_each_member's_sign": {"agree": 17, "disagree": 0}, "on_each_pair's_order": {"agree": 50, "disagree": 58, "too_close_to_tell": 28}}, "HSE06-D3(BJ) against r²SCAN+rVV10": {"on_each_member's_sign": {"agree": 17, "disagree": 0}, "on_each_pair's_order": {"agree": 110, "disagree": 7, "too_close_to_tell": 19}, "mean_difference": -0.0688, "mean_absolute_difference_as_percent_of_the_mean_size": 5.2, "mean_absolute_difference_in_changes_between_members_as_percent_of_their_mean_size": 57.0}, "rev-vdW-DF2 against r²SCAN+rVV10": {"on_each_member's_sign": {"agree": 17, "disagree": 0}, "on_each_pair's_order": {"agree": 120, "disagree": 0, "too_close_to_tell": 16}, "mean_difference": 0.291, "mean_absolute_difference_as_percent_of_the_mean_size": 13.2, "mean_absolute_difference_in_changes_between_members_as_percent_of_their_mean_size": 11.6}, "RPBE against r²SCAN+rVV10": {"on_each_member's_sign": {"agree": 17, "disagree": 0}, "on_each_pair's_order": {"agree": 65, "disagree": 45, "too_close_to_tell": 26}, "mean_difference": 0.846, "mean_absolute_difference_as_percent_of_the_mean_size": 38.5, "mean_absolute_difference_in_changes_between_members_as_percent_of_their_mean_size": 108.3}}}]}